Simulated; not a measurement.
{"formula": "AlI3", "space_group": "P2_1/c", "property": "relaxed structure and ground state", "method": {"name": "optB86b-vdW", "program": "VASP 6.6.1", "in_general": "The crystal is relaxed with density functional theory in VASP, a plane-wave PAW code, using optB86b-vdW, a nonlocal van der Waals functional, with spin. DFT starts from a learned potential's guess (PET-MAD or PET-OMat) where that lies near the starting structure, and from the starting structure too where the guess goes far. A few collinear magnetic orders are tried wherever a moment survives, and the relaxation keeps the starting symmetry unless such an order lowers it. All this is at 0 K, for perfectly ordered crystals, without zero-point energy, spin–orbit coupling or a Hubbard U. VASP gives the energies, forces and stresses, and our own optimiser moves the atoms and the cell, with the stress corrected for the finite cutoff.", "caveats": ["Spin–orbit coupling, which is left out, may narrow this gap. In our tests on 207 iodides, pooled over methods from PBE and r²SCAN to hybrids and G₀W₀, it took 0.2 eV off the gap in the median, and up to 0.5."]}, "values": {"volume_Å3_per_atom": 40.57, "density_g_per_cm3": 4.17, "formation_energy_eV_per_atom": -0.634, "band_gap_eV": 2.92, "least_direct_gap_eV": 2.94, "magnetic_order": "none"}, "structure": {"cell": {"a": 9.565, "b": 6.012, "c": 11.863, "beta": 107.9}, "sites": [["Al", "4e", 0.1961, 0.0013, 0.0486], ["I", "4e", 0.0006, 0.7329, 0.3804], ["I", "4e", 0.3304, 0.244, 0.4512], ["I", "4e", 0.3322, 0.7522, 0.7124]], "relaxed_in": "optB86b-vdW", "starting_structure": "a measured one from the Crystallography Open Database", "before_relaxation": {"space_group": "P2_1/c", "cell": {"a": 9.591, "b": 6.069, "c": 11.902, "beta": 108.05}, "sites": [["Al", "4e", 0.1947, 0.0019, 0.0485], ["I", "4e", 0.0008, 0.7312, 0.3833], ["I", "4e", 0.3274, 0.2495, 0.4538], ["I", "4e", 0.3295, 0.7448, 0.7094]]}}, "measured": ["Measured at an unlisted temperature: a = 9.591 Å, b = 6.069 Å, c = 11.902 Å and β = 108.05° (Zeitschrift für Kristallographie 219, 88, 2004; COD 8104000). The relaxed volume is 1.4% smaller. In the measured cell, the relaxed fractional coordinates put every atom within 0.06 Å of its measured place."], "notes_on_the_results": {"notes": ["Relaxed AlI₃: space group P2_1/c, 16 atoms in the primitive cell, 40.57 Å³ per atom, 4.17 g/cm³", "Neighbours: Al has 4 I (2 at 2.50 and 2 at 2.68 Å) [AlI₄ tetrahedron, angles 96 to 121°]. I1 has 2 Al at 2.68 Å (84° apart). I2 has 1 Al at 2.50 Å. I3 has 1 Al at 2.50 Å. The shortest Al–Al distance is 3.57 Å.", "The strongest bonds, judged by their lengths, form separate Al₂I₆ groups, and the shortest contact between those is I–I at 4.12 Å.", "Formation energy: −0.634 eV per atom, from fcc Al (space group Fm-3m) and solid I₂ (space group Cmce).", "Magnetism: no moments survive from a start with parallel spins.", "Band gap (optB86b-vdW): 2.92 eV, indirect, from a point near k = (0.34, 0.36, 0.3) to Γ. The least direct gap is 2.94 eV, at Γ. Spin–orbit coupling, which is left out, may narrow this gap. In our tests on 207 iodides, pooled over methods from PBE and r²SCAN to hybrids and G₀W₀, it took 0.2 eV off the gap in the median, and up to 0.5. Here k is in the reciprocal axes of the conventional cell."]}, "run_times": {"this_calculation": ["VASP, optB86b-vdW single point (16 atoms, 9 k-points, spin-polarised, light settings): 60 s on 32 vCPUs (AMD EPYC).", "The learned potential PET-OMat, finite-difference Hessian to precondition DFT's relaxation, 2 runs (16 atoms): 11 s each on 4 vCPUs (AMD EPYC).", "VASP, optB86b-vdW relaxation, 2 runs (16 atoms): 3.0 min (36 k-points, 3 steps) and 4.7 min (9 k-points, 7 steps) on 32 vCPUs (AMD EPYC).", "VASP, optB86b-vdW single point with band energies (16 atoms, 18 k-points, bands at 102 k-points): 4.3 min on 32 vCPUs (AMD EPYC).", "Together these used 6.9 vCPU-hours."]}}